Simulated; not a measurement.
{"formula": "SrAu2Si2", "space_group": "I4/mmm", "property": "dilute substitutional solute", "of": {"solute": "P"}, "method": {"name": "r²SCAN supercell, relaxed in a fixed cell and corrected for its strain", "program": "dft", "known_error": "In pure non-magnetic metals, plain r²SCAN missed 22 measured heats of solution by 0.13 eV on average and up to 0.5, 32 changes of volume by 0.6 Å³ and up to 3.8, with transition metals' the worst, and 18 bindings with a vacancy by 0.07 eV and up to 0.2, and all three heats at saturation were 0.3 to 0.7 eV too high; no compound was checked."}, "notes": ["One atom of P took the place of one of Si or Au or Sr in a supercell of 50 atoms that repeats every 9.9 Å, and the atoms were relaxed in the fixed cell. Each of three unlike sites was calculated.", "The values leave out spin–orbit coupling."], "caution": "Some of these results are doubtful; see the notes after them.", "values": {"replaces": "Si", "heat_of_solution_from_its_element_eV": -0.34, "chemical_potential_of_the_replaced_atom_for_that_heat_from_its_element_eV": 0.0, "heat_of_solution_at_saturation_eV": 0.58, "change_of_volume_Å3_per_solute_atom": 3.5}, "structure": {"cell": {"a": 4.429, "c": 10.126}, "sites": [["Sr", "2a", 0, 0, 0], ["Au", "4d", 0, 0.5, 0.25], ["Si", "4e", 0, 0, 0.3829]], "relaxed_in": "r²SCAN", "starting_structure": "a calculated one from the Materials Project"}, "ground_state": {"method": "r²SCAN", "program": "dft", "energy_above_hull_meV_per_atom": 7, "magnetic_order": "none"}, "notes_on_the_results": {"notes": ["Its heat of solution on Si is −0.34 eV, counted from black P (space group Cmce; measured enthalpies usually start from red P or else from white P, which lies higher), so dissolving it gives off heat. That is for the growth of the host that favours the solute most, with a chemical potential, counted from the element at 0 K, of 0.00 eV for Si, in equilibrium with elemental Si. The heat would be 1.02 eV on Au and 2.49 eV on Sr, in the growth that favours each. At saturation the heat on Si is 0.58 eV, with chemical potentials, counted from the elements at 0 K, of −0.92 eV for P and 0.00 eV for Si, in equilibrium with elemental Si, solid SrAu₃Si (structure by analogy), solid Sr₂AuSi₃ from OQMD and solid Sr₃Si₂P₄ (structure by analogy). That heat depends on how stable solid SrAu₃Si, solid Sr₂AuSi₃ and solid Sr₃Si₂P₄ really are, for which only a predicted structure was used. The higher the heat at saturation, the less dissolves.", "With the P on Si, relaxing moves the nearest atoms: 1 Si by 0.06 Å outwards; 4 Au by 0.19 Å outwards on average. The P ends 0.18 Å off the site, and as nearest neighbours has 1 Si at 2.26 Å and 4 Au at 2.86 to 2.90 Å. By the cell's stress and the host's bulk modulus, each atom of P would swell the crystal by 3.5 Å³, or 18% of a mean atom's volume. This state has no moments, and no run started with one on the solute.", "On Au the P would change the volume by −0.7 Å³, and has 4 Si at 2.52 to 2.57 Å. On Sr it would change the volume by +1.7 Å³, ends 1.46 Å off the site, and has 2 Si at 2.24 to 2.46 Å and 2 Au at 2.67 Å.", "No site between the atoms was calculated. Each cell was relaxed again after the P had been pushed 0.3 Å off its place, so that no symmetry could hold it. That lowered the cell's energy by 1.79 eV for the lone P on Sr, and the results above are for that form. A lower form may still have been missed. Zero-point motion and the entropy of vibrations are left out.", "The remaining notes are on the crystal's structure and ground state.", "Learned potentials relaxed some other structures of this formula and put them higher, and DFT didn't calculate them, so one may still be lower."]}, "run_times": {"this_property": ["Choice of a supercell: 3 s on 16 vCPUs (AMD EPYC).", "r²SCAN single point, 7 runs: from 23 s (5 atoms, 1,500 k-points) to 4.1 min (50 atoms, 150 k-points) on 16 vCPUs (AMD EPYC), summing to 13 min.", "r²SCAN relaxation in a fixed cell, 10 runs (50 atoms, 18 k-points): from 28 s (4 steps) to 86 s (11 steps) on 16 vCPUs (AMD EPYC), summing to 8.0 min.", "Together these used 5.7 vCPU-hours.", "Its runs, timed or not, include those on the perfect crystal, but not any shared ones behind its elements' energies and its competing phases."]}}